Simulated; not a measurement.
{"formula": "BaUCl6", "space_group": "R-3", "property": "refractive index and optical absorption", "method": {"name": "r²SCAN+U by independent particles, moved to HSE06's gap, without excitons, local fields, phonons or spin–orbit coupling", "program": "dft", "known_error": "We have no test on magnets, and in our tests on 54 other crystals with direct gaps over 1.2 eV, it missed the refractive index measured below the gap by 3% on average."}, "notes": ["In a magnet one shift for all transitions is crude, and those within an ion's own shell, which colour many such crystals, are missing. With uranium, spin–orbit coupling could lower the edge by anything from almost nothing to about 1.2 eV, and no value from this spectrum is corrected for that. If p, d or f levels of uranium form a band edge, spin–orbit coupling mixes them, which can brighten a weak or forbidden transition, though not one that parity forbids. r²SCAN+U misplaces the f levels of uranium, so the transitions from or to them are unreliable.", "Spin–orbit coupling, which is left out, splits a partly filled f shell, and may change the gap and this spectrum markedly.", "The onsets share the error of HSE06's gap. We have no test on such magnets, and in our tests on four magnetic dioxides of actinides HSE06 missed the measured gap by 0.3 eV on average.", "Coordinates of k are in the reciprocal axes of the conventional cell.", "The remaining notes are on the crystal's structure and ground state.", "The ground state's moments on uranium are the spins alone, without the orbital moments that spin–orbit coupling brings. The real moments on uranium, and their order, may be quite different, or they may vanish.", "In our tests on UO₂, CeO₂ and CeF₃, the gap in r²SCAN+U was about 1 to 3 eV too narrow (against the measured gaps in Chen and Kaltsoyannis, J. Phys. Chem. C 126, 11426, 2022; Lukens et al., Chemical Science, 2023; and Itoh et al., Journal of Luminescence, 2009).", "With spin–orbit coupling a gap in r²SCAN+U is usually too narrow, so it needn't be nearer the real one than the gap without.", "r²SCAN+U can choose the wrong magnetic order, or give one to a crystal that really has none."], "caution": "The crystal's structure or ground state is in some doubt; see the notes after the results.", "structure": {"cell": {"a": 6.872, "c": 19.933}, "sites": [["Ba", "3a", 0, 0, 0], ["U", "3b", 0, 0, 0.5], ["Cl", "18f", 0.0318, 0.3256, 0.4223]], "relaxed_in": "r²SCAN+U (U = 1 eV on uranium)", "starting_structure": "a calculated one from the Alexandria database"}, "values": {"refractive_index_at_long_wavelengths": 1.7, "electronic_permittivity": 2.9, "refractive_index_at_589_nm": 1.73, "birefringence_at_long_wavelengths": 0.003, "birefringence_at_589_nm": 0.003, "abbe_number": 35, "onset_of_direct_absorption_at_1_per_μm_eV": 4.74, "onset_above_band_gap_eV": 1.45, "onset_of_direct_absorption_at_10_per_μm_eV": 4.86, "direct_absorption_at_589_nm_per_μm": 0, "efficiency_of_an_ideal_solar_cell_0.5_μm_thick_by_direct_absorption_percent": 0.2}, "ground_state": {"method": "r²SCAN+U", "program": "dft", "energy_above_hull_meV_per_atom": 34, "magnetic_order": "ferromagnetic", "kind_of_order_is_decided_in_this_method": false}, "notes_on_the_results": {"notes": ["Every transition is moved up by 1.40 eV, which makes the least direct gap 3.34 eV, as in HSE06. The band gap in HSE06 is 3.29 eV, and without phonons nothing is absorbed between the two.", "The transition across r²SCAN+U's least direct gap, at the zone-boundary point k = (0, 0.5, 1), is forbidden or nearly so: its Kane energy 2|p|²/m is under 0.01 eV. No transition at that point up to 3.0 eV higher has a mean Kane energy of 1 eV.", "Direct absorption that is under 1 per μm, but can still matter in a thick piece, begins at the least direct gap of 3.34 eV.", "The polarisations' onsets lie close together: their spread, from where one reaches 1 per μm to where all do, is 0.02 eV.", "Up to 10 eV, the mean ε₂, smoothed by 0.1 eV, has 5 peaks, of which the lowest in energy and the most prominent are 0.57 at 4.9 eV, 2.0 at 6.0 eV, 1.8 at 6.9 eV and 4.3 at 8.1 eV.", "The remaining notes are on the crystal's structure and ground state.", "The magnetic order is undecided, since the lowest states are too close to rank with confidence."]}, "run_times": {"this_property": ["HSE06 single point with band energies, 2 runs (8 atoms, 3×3×3 k-mesh, bands at 3 k-points, spin-polarised): 1.7 to 1.8 min each on 16 vCPUs (Intel Xeon).", "PBEsol+U single point, 2 runs (8 atoms, 16 k-points, spin-polarised): 19 to 25 s each on 4 vCPUs (Intel Xeon).", "PBEsol+U search for the lowest filling of the orbitals (8 atoms, 16 k-points, spin-polarised, light settings): 28 s on 4 vCPUs (Intel Xeon).", "r²SCAN+U single point with independent-particle optics, 2 runs (8 atoms, 200 k-points, spin-polarised): 42 s (1 k-point for the optics, 34 empty bands) and 7.1 min (64 empty bands, k·p interpolation between the k-points) on 16 vCPUs (Intel Xeon).", "Together these used 3.1 vCPU-hours."]}}